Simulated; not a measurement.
{"formula": "Ba2Au3Si", "space_group": "Pmm2", "property": "orbital make-up of the electronic states", "method": {"name": "r²SCAN, with Löwdin's projections of the states", "program": "our DFT code", "known_error": "In our tests on 61 crystals, our DFT code and VASP agreed within 0.05 eV on a centre and 1 point on a share nine times in ten, but another choice of orbitals often changes a share by 10 to 60% of itself, and typically moves a centre by 0.1 eV, or by 0.3 for an early metal's d and 0.7 for a metal's p."}, "notes": ["Our DFT code projects the states on free atoms' orbitals, made orthogonal by Löwdin's method, and our own script averages over energy, so counts and shares are approximate.", "A shell's centre is the mean energy of the middle 80% of its filled states, over all its element's atoms, and its marks are the means around their 10% and 90% points. Its count includes its share of the bonds, so a formally empty shell has one too.", "Energies are from the Fermi level, and states are counted down to −12 eV, or −17 for Ba 5p and Si 3p. A shell may have gaps between its marks, so its centre is a mean and needn't be a level. Weight in a distant band can pull a mark far out, and the centre too.", "Densities of states are of both spins, and are converged to about 5%, except beside narrow peaks and in dips. Those at the Fermi level are averaged over about 0.1 eV, so beside a steep edge they take in its tail.", "The rest of the states lies in shells that aren't named, such as most elements' outer s, or in no orbital, as between the atoms. Most metals' empty p shells aren't projected on, so their neighbours' counts and shares take in part of that weight.", "The empty d shell of Ba is projected on for the shares, and not for the counts.", "The d shell of Ba is wide enough to take in part of the neighbours' states, so its weight at the Fermi level can be too high.", "These states are calculated without spin–orbit coupling, which would split Au 5d and Ba 5p."], "values": {"filled_shells": {"Ba 5p": {"electrons_per_atom": 6.0, "centre_eV": -13.8, "lower_mark_eV": -14.0, "upper_mark_eV": -13.4}, "Au 5d": {"electrons_per_atom": 9.8, "centre_eV": -4.64, "lower_mark_eV": -5.6, "upper_mark_eV": -3.5}, "Si 3p": {"electrons_per_atom": 3.6, "centre_eV": -2.32, "lower_mark_eV": -6.0, "upper_mark_eV": -0.2}}, "states_at_the_fermi_level_per_eV_per_atom": 0.51, "mean_states_per_eV_per_atom_in_ranges_from_the_fermi_level": {"−1.5 to 0 eV": 0.4, "−0.3 to 0 eV": 0.57, "0 to 0.3 eV": 0.51, "0 to 1.5 eV": 0.58}, "shares_at_the_fermi_level_percent": {"Si 3p": 33, "Ba 5d": 30, "Au 5d": 8, "the rest": 29}, "states_at_the_fermi_level_per_eV_per_atom_of_its_element": {"Ba 5d": 0.46, "Au 5d": 0.085, "Si 3p": 1.0}}, "structure": {"cell": {"a": 4.552, "b": 4.593, "c": 7.999}, "sites": [["Ba", "1a", 0, 0, 0], ["Ba", "1b", 0, 0.5, 0.4917], ["Au", "1c", 0.5, 0, 0.3318], ["Au", "1c", 0.5, 0, 0.6923], ["Au", "1d", 0.5, 0.5, 0.1201], ["Si", "1d", 0.5, 0.5, 0.8063]], "relaxed_in": "r²SCAN", "starting_structure": "a calculated one from the Alexandria database"}, "ground_state": {"method": "r²SCAN", "program": "our DFT code", "energy_above_hull_meV_per_atom": 46, "magnetic_order": "none"}, "notes_on_the_results": {"notes": ["Within 1.5 eV of the Fermi level the density of states, per eV and atom and averaged over about 0.1 eV, is highest (0.90) at +1.45 eV. Within 1.5 eV of the Fermi level it is lowest (0.23) at −1.40 eV.", "The remaining notes are on the crystal's structure and ground state.", "Another structure of this formula, one from Alexandria in space group Fmmm, lies 7 meV per atom below the crystal."]}, "run_times": {"this_property": ["Our DFT code, r²SCAN single point with density of states, 2 runs (6 atoms, 320 k-points, 1,890-point k-mesh for the density of states): 31 to 35 s each on 16 vCPUs (AMD EPYC).", "Of these, the runs added for the analysis of the shells (methods run: r²SCAN) used 9.3 vCPU-minutes.", "Of these, the runs added for the analysis of the Fermi level (methods run: r²SCAN) used 8.3 vCPU-minutes.", "A calculation may also rest on runs that weren't added for it."]}}